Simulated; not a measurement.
{"formula": "Rb2PbCoO4", "space_group": "I-4", "property": "Bader charges", "method": {"name": "r²SCAN+U (U = 2.3 eV on Co), with Bader's analysis of the density", "program": "our DFT code", "known_error": "In our tests on over 100 crystals, our DFT code's and VASP's mean charges of an element differed by 0.01 e in the median, and by about 0.3 e at most, in perchlorates, where our DFT code's match a calculation with all the electrons."}, "notes": ["A Bader charge is not an oxidation state: in a salt it's usually smaller, and in an alloy it also counts how the atoms share the space.", "Our own script averages the atoms' charges, and gives any maximum of the density on a bond between two like atoms of a non-metal or metalloid to those atoms.", "The values leave out spin–orbit coupling.", "The remaining notes are on the crystal's structure and ground state.", "In our tests on oxides, the gap in r²SCAN with a U missed measured ones by 0.5 eV on average, and was about as often too wide as too narrow.", "r²SCAN+U can choose the wrong magnetic order, or give one to a crystal that really has none."], "structure": {"cell": {"a": 6.192, "c": 7.636}, "sites": [["Rb", "2a", 0, 0, 0], ["Rb", "2c", 0, 0.5, 0.25], ["Pb", "2b", 0, 0, 0.5], ["Co", "2d", 0, 0.5, 0.75], ["O", "8g", 0.143, 0.2525, 0.6414]], "relaxed_in": "r²SCAN+U (U = 2.3 eV on Co)", "starting_structure": "a calculated one from the Alexandria database"}, "values": {"mean_charges_e": {"Rb": 0.84, "Pb": 1.81, "Co": 1.34, "O": -1.21}, "mean_basin_volumes_Å3": {"Rb": 24.4, "Pb": 18.9, "Co": 12.1, "O": 16.7}}, "ground_state": {"method": "r²SCAN+U", "program": "our DFT code", "energy_above_hull_meV_per_atom": 47, "magnetic_order": "ferromagnetic"}, "run_times": {"this_property": ["Our DFT code, r²SCAN+U single point with Bader charges (8 atoms, 360 k-points, spin-polarised): 73 s on 4 vCPUs (Intel Xeon)."]}}